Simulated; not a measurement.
{"formula": "Sc3Ir2Au", "space_group": "P4/mmm", "property": "electric field gradients and quadrupole couplings", "method": {"name": "r²SCAN", "program": "dft", "known_error": "These runs use's own PAW data, which differ from the ground state's."}, "notes": ["The gradients are for atoms at rest. Vzz is the tensor's principal value of largest size. A coupling is the size of eQVzz/h, for the isotope's tabulated quadrupole moment Q (Stone, IAEA, INDC(NDS)-0833, 2021). A site's number counts its element's sites in the structure's order.", "Spin–orbit coupling is left out, which can move the gradients at and beside Ir and Au. In our tests it moved some heavy elements' by next to nothing, and Bi's in Bi₂Se₃ by over half."], "caution": "Some of these results are doubtful; see the notes after them.", "values": {"sites": {"Sc1": {"Vzz_1e21_V_per_m2": -0.97, "asymmetry": 0.0, "isotope": "45Sc", "quadrupole_coupling_size_MHz": 5.13, "highest_NQR_line_MHz": 1.1}, "Sc2": {"Vzz_1e21_V_per_m2": -0.48, "asymmetry": 0.0, "isotope": "45Sc", "quadrupole_coupling_size_MHz": 2.57, "highest_NQR_line_MHz": 0.552}, "Ir": {"Vzz_1e21_V_per_m2": 4.78, "asymmetry": 0.0, "isotope": "191Ir", "quadrupole_coupling_size_MHz": 94.3, "highest_NQR_line_MHz": 47.1}, "Au": {"Vzz_1e21_V_per_m2": 3.3, "asymmetry": 0.0, "Vzz_axis": "along c", "isotope": "197Au", "quadrupole_coupling_size_MHz": 43.7, "highest_NQR_line_MHz": 21.8}}}, "structure": {"cell": {"a": 3.176, "c": 10.417}, "sites": [["Sc", "1a", 0, 0, 0], ["Sc", "2g", 0, 0, 0.3175], ["Ir", "2h", 0.5, 0.5, 0.1612], ["Au", "1d", 0.5, 0.5, 0.5]], "relaxed_in": "r²SCAN", "starting_structure": "a calculated one from the Alexandria database"}, "ground_state": {"method": "r²SCAN", "program": "dft", "energy_above_hull_meV_per_atom": 4, "magnetic_order": "none"}, "notes_on_the_results": {"notes": ["At Au, a coarser mesh of k-points changes the gradient by 7%.", "By Löwdin's projections in the DFT code, Au's d orbitals hold 9.63 electrons, and dxy + dx²−y² − (dxz + dyz)/2 − dz² is 0.00, with z along the axis of Vzz. These counts move charge from anions to cations, so they compare only between sites with like neighbours, and to about 0.03 electron. A positive imbalance makes Vzz more positive, but uneven p orbitals, which aren't counted, often outweigh it.", "The gradient at Au is less sure than the known error says. Those of linear gold(I) were 11 to 38% too small, and those of square-planar gold(III) up to 1.9 mm/s off, most of all where the measured one is near zero.", "The gradient at Ir is less sure than the known error says.", "At Sc1, Sc2 and Ir, a coarser mesh of k-points may change the gradient by up to a quarter, or by 0.04 × 10²¹ V/m² where it is small."]}, "run_times": {"this_property": ["r²SCAN single point with electric field gradients (6 atoms, 3,888 k-points): 2.1 min on 4 vCPUs (Intel Xeon).", "r²SCAN single point with electric field gradients on a coarser k-mesh as a check (6 atoms, 1,734 k-points): 36 s on 4 vCPUs (Intel Xeon).", "r²SCAN single point (6 atoms, 864 k-points): 18 s on 4 vCPUs (AMD EPYC).", "Together these used 12 vCPU-minutes."]}}